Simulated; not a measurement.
{"formula": "Sr2CaZnN", "space_group": "P4/mmm", "property": "magnetic ground state among collinear orders", "method": {"name": "r²SCAN+rVV10", "program": "dft", "known_error": "On metals with no moment on V to Ni or in an f shell in our tests, it told rightly whether a magnet has a net moment or is an antiferromagnet in 4 of 7, gave moments to 7 of 18 that have no magnetic order, and made weak magnets' moments several times too large. Its competing phases and elements may have used any of our builds. Put on one zero, their energies agreed within 0.13 meV per atom in nine of ten, but about one magnetic run in fifty ended in another state."}, "notes": ["The moments are spins alone, and a site's is that within a sphere whose radius is about 0.4 of its atom's shortest bond."], "caution": "Some of these results are doubtful; see the notes after them.", "values": {"magnetic_order": "antiferromagnetic", "kind_of_order_is_decided_in_this_method": true, "net_moment_μB_per_formula_unit": 0.0, "site_moments_μB": {"Zn": [0.36, -0.36]}, "list_of_orders": [{"order": "the ground state's order (spins opposed in none of the Zn–Zn pairs at 4.83 Å and all at 5.24 Å)", "energy_meV_per_magnetic_atom": -106}, {"order": "spins opposed in all of the Zn–Zn pairs at 4.83 Å and all at 5.24 Å (0.5 μB on Zn)", "energy_meV_per_magnetic_atom": -105}, {"order": "spins opposed in none of the Zn–Zn pairs at 4.83 Å and half at 5.24 Å (0.2 μB on Zn)", "energy_meV_per_magnetic_atom": -50}, {"order": "spins opposed in all of the Zn–Zn pairs at 4.83 Å and half at 5.24 Å", "energy_meV_per_magnetic_atom": -50}, {"order": "no moments", "energy_meV_per_magnetic_atom": 0}]}, "structure": {"cell": {"a": 5.242, "c": 4.817}, "sites": [["Sr", "2e", 0, 0.5, 0.5], ["Ca", "1a", 0, 0, 0], ["Zn", "1c", 0.5, 0.5, 0], ["N", "1b", 0, 0, 0.5]], "relaxed_in": "r²SCAN+rVV10", "starting_structure": "a calculated one from the Alexandria database"}, "ground_state": {"method": "r²SCAN+rVV10", "program": "dft", "energy_above_hull_meV_per_atom": 79}, "notes_on_the_results": {"notes": ["By their coarse meshes of k-points, the list's energies can be several meV off.", "Spins are parallel out to 4.82 Å, and opposed in all of the Zn–Zn pairs at 5.24 Å and in all at 7.12 Å. The spins form alternating (110) layers, 3.7 Å apart. Only some starts reach its moments, and DFT often gives such a metal moments that the real one lacks, so this one's may not be real.", "This is the lowest state found from eight collinear starts. The list's distances and energies, per Zn, are from rougher runs with fewer k-points, on the structure relaxed from parallel spins. With the two compared states relaxed and with the full k-points, this state lies 106 meV per Zn below the state without moments. The list leaves out further states, from −13.9 up."]}}